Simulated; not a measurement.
{"formula": "Rb3Ag2Br7", "space_group": "I4/mmm", "property": "plasma frequency and Fermi velocity", "method": {"name": "r²SCAN+rVV10", "program": "The DFT code and BoltzTraP2 26.3.1", "known_error": "In our tests on 28 metals, its plasma frequencies missed the measured ones by 13% in the median and were mostly too high, most of all in the magnets Fe and FeSn, at 1.7 and 2.6 times the measured."}, "notes": ["BoltzTraP2 interpolated the bands from 157 irreducible k-points. The sums over the Fermi surface are at 300 K, without spin–orbit coupling. The plasma frequency is Drude's, unscreened. All electrons are taken to have one mean free path λ, which isn't calculated. Correlations that make electrons heavier are left out."], "caution": "The crystal's structure or ground state is in some doubt; see the notes after the results.", "structure": {"cell": {"a": 5.337, "c": 27.148}, "sites": [["Rb", "2a", 0, 0, 0], ["Rb", "4e", 0, 0, 0.1789], ["Ag", "4e", 0, 0, 0.402], ["Br", "2b", 0, 0, 0.5], ["Br", "4e", 0, 0, 0.3035], ["Br", "8g", 0, 0.5, 0.0928]], "relaxed_in": "r²SCAN+rVV10", "starting_structure": "a calculated one from the Alexandria database"}, "values": {"plasma_frequency_eV": 2.38, "rms_fermi_velocity_1e5_m_per_s": 6.26, "resistivity_times_mean_free_path_1e-16_ohm_m2": 54.6, "lowest_plasma_frequency_eV": 0.29, "highest_plasma_frequency_eV": 2.91, "resistivity_times_mean_free_path_along_best_axis_1e-16_ohm_m2": 36.6, "resistivity_times_mean_free_path_along_worst_axis_1e-16_ohm_m2": null}, "ground_state": {"method": "r²SCAN+rVV10", "program": "dft", "energy_above_hull_meV_per_atom": 1, "magnetic_order": "none"}, "notes_on_the_results": {"notes": ["The plasma frequency is 2.91 eV in the ab plane and 0.29 along c, with a root mean square of 2.38. On their own k-mesh, these sums have 0.18 states per eV and atom at the Fermi level.", "The resistivity times λ is 36.6 × 10⁻¹⁶ Ω m² in the ab plane and 3200 along c, with a harmonic mean of 54.6. A product of over 999 isn't given as a value, since it is only rough, and the k-mesh's noise can make it far too low.", "The remaining notes are on the crystal's structure and ground state.", "By the formula's charges, there are holes on its Ag or its anions, which r²SCAN+rVV10 may spread too far. So the real crystal may have moments or a gap, as most other salts with such holes do in our calculations."]}, "run_times": {"this_property": ["r²SCAN+rVV10 single point with band energies, 5 runs (12 atoms, 128 k-points): from 10 s (bands at 65 k-points) to 22 s (bands at 320 k-points) on 16 vCPUs, summing to 76 s.", "BoltzTraP2, band interpolation and Boltzmann transport, 3 runs (12 atoms, 3 bands): from 2 s (30 irreducible k-points) to 4 s (157 irreducible k-points) on 4 vCPUs (AMD EPYC), summing to 8 s.", "Together these used 21 vCPU-minutes."]}}